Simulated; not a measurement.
{"formula": "CaO", "space_group": "Fm-3m", "property": "sound speeds, the Debye temperature, and rough estimates of the thermal conductivity", "method": {"name": "Christoffel's equation for sound, starting from the crystal as relaxed in revPBE+D3", "program": "dft", "run_in": "revPBE+D3", "by_quantity": ["Debye temperature, longitudinal speed of sound, transverse speed of sound: revPBE+D3, from the elastic constants"], "in_general": "The elastic constants, from strained cells in the ground state's own method, give the speeds and the Debye temperature. Cahill's model gives the conductivity of a glass, and Slack's formula a rough one for the crystal, with no scattering calculated and the anharmonicity guessed from Poisson's ratio. In our test on 51 measured crystals, with r²SCAN's elastic constants, Slack's was typically off by a factor of 2.6, either way. The ground state's own program gives the stresses. Our own scripts fit the elastic constants to them, and apply the published formulas."}, "values": {"longitudinal_sound_speed_of_a_polycrystal_in_km/s": 7.95, "shear_sound_speed_of_a_polycrystal_in_km/s": 4.82, "Debye_mean_of_the_sound_speeds_in_km/s": 5.33, "highest_sound_speed_in_any_direction_in_km/s": 8.16, "lowest_sound_speed_in_any_direction_in_km/s": 4.66, "acoustic_impedance_of_a_polycrystal_in_MRayl": 27.1, "Debye_temperature_from_the_elastic_constants_in_K": 663, "least_lattice_thermal_conductivity_at_300_K_by_Cahill's_model_in_W/(m_K)": 1.32, "lattice_thermal_conductivity_at_300_K_by_Slack's_formula_in_W/(m_K)": 76.8}, "structure": {"cell": {"a": 4.782}, "sites": [["Ca", "4a", 0, 0, 0], ["O", "4b", 0.5, 0.5, 0.5]], "relaxed_in": "revPBE+D3", "starting_structure": "a measured one from the Crystallography Open Database"}, "notes_on_the_results": {"notes": ["Sound, from the elastic constants by the DFT code's revPBE+D3: in a polycrystal 7.95 km/s lengthwise and 4.82 in shear, from a bulk modulus of 110 GPa, a shear modulus of 79.2 GPa and a density of 3.41 g/cm³. Its acoustic impedance is 27.1 MRayl.", "The three waves' speeds in km/s are 8.16, 4.66 and 4.66 along a. Over all directions they range from 4.66 to 8.16.", "Debye temperature: 663 K, from a mean speed of 5.33 km/s, which is over the single crystal's directions and weights the slowest waves most.", "Cahill's model gives 1.32 W/(m K) at 300 K for the conductivity that its lattice would have as a glass, which is roughly the least that it could have.", "Slack's formula gives 77 W/(m K) at 300 K, for 2 atoms in the primitive cell and a Grüneisen parameter of 1.32, which is only guessed from Poisson's ratio, 0.21. No scattering of phonons was calculated."]}, "run_times": {"this_calculation": ["revPBE+D3 relaxation in a fixed cell for the elastic constants, 2 runs (2 atoms, 9×9×9 k-mesh, 1 step): 5 s each on 4 vCPUs (Intel Xeon)."]}}